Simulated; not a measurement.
{"material": "HfO2 with Ca on 3.12% of the cation sites and compensating vacancies on 1.56% of the O sites, as a (001) film at -2% biaxial strain", "wanted": "its permittivity, stiffness and piezoelectric constants", "series": ["Fluorite oxides with 1 Ca on cation sites and 1 anion vacancy, in a cell of 32 formula units, as a (001) film at -2% strain: the host changes", "HfO2 with 1 X on cation sites and 1 anion vacancy, in a cell of 32 formula units, as a (001) film at -2% strain: the element X changes", "HfO2 with 1 Ca on cation sites and 1 anion vacancy, in a cell of 32 formula units, as a (001) film: the strain changes", "HfO2 with n Ca on cation sites and n anion vacancies, in a cell of 32 formula units, as a (001) film at -2% strain: the number n changes"], "method": "Plane-wave PAW DFT in our DFT code, at 0 K, in a neutral periodic cell of 32 formula units, Hf31CaO63, with a smooth cutoff centred at 570 eV (510 in HSE06). Structures were searched with the learned potential PET-MAD, and relaxed on the forces of r²SCAN+rVV10. The cations are in one fixed quasi-random arrangement. Vacancies and guest anions are on the lowest sites that a search of each stress-free phase found. The search for the tetragonal phase leans against forms in which Hf and Zr lose their eighth bond, so such a form can lie lower. The film is a bulk cell with no surfaces, whose plane is held at this strain from the same composition's stress-free polar phase (positive is tensile). It can stretch and shear out of that plane. The other phases are clamped to that plane, each in the lowest of the orientations that fit it best. One that wasn't found may last in an orientation that fits less well. Values in r²SCAN, PBEsol and LDA are each relaxed again in that functional, on its own lattice. Gaps are between the last filled and the first empty level on four k-points that include Γ, after a search for lower electronic states, and HSE06's are on the r²SCAN+rVV10 structures. Optical permittivities and Born charges are by perturbation theory, on k-points that our DFT code refines. The ions' harmonic response, the stiffness and the Berry phases are by finite differences on the k-point (¼, ¼, ¼).", "definitions": "Permittivities are relative and at fixed strain, stiffnesses are at fixed field, and piezoelectric constants are the proper ones. All are those of one domain, with no part from moving walls, hopping defects or a change of phase. Axes 1, 2 and 3 are x, y and z, which lie along or near each cell's a, b and c. In the polar phase a is the long axis, and c points along the polarisation as counted from the fluorite structure. The tetragonal phase has a cell like the fluorite's, and its fourfold axis is that of its largest shift, which is usually a. d33f is along the normal of the film, with the plane across it clamped. A mean is a third of the trace. Stiffnesses are the slopes of the stress in the strained state, and C13 is that of σ3. The effective polar frequency is that at which one vibration with all the Born charges' strength would give the ions' part of the permittivity. The shifts are means along axis 3, for a field or a strain along it, and linearity is tested only there. Coordinations are Hoppe's effective ones.", "known_errors": ["Mean errors of r²SCAN+rVV10 against measurements at room temperature, with marks that were set beforehand: monoclinic and polar fluorites' static permittivity, 17% on 4 values (mark 25%); bulk yttria-stabilised zirconia's static permittivity, 21% on 4 values (mark 20%) and 44% on 1 change with doping, which misses; doped tetragonal and cubic films' static permittivity, 41% on 6 values (mark 25%), which misses; yttria-stabilised zirconia's optical permittivity, 9% on 1 value (mark 10%).", "For HfO2 and its alloys alone, the sizes were off by these amounts: static permittivity −31 to +145% (8 values).", "For ZrO2 and its alloys alone, the sizes were off by these amounts: static permittivity −11 to +27% (6 values); optical permittivity +9% (1 value).", "Laboratories differ by up to about half on these permittivities. Stiffnesses, piezoelectric constants, strained films and uncompensated vacancies weren't checked against measurements.", "Against denser k-meshes, in one or two doped cells, the semilocal permittivities, stiffnesses and e33 moved by 0.2% at most, and the shears' e by under 2%, but the one k-point splits tetragonal HfO2's two equal principal values by up to 6%.", "In 16 polar cells VASP, along our DFT code's patterns of shifts, differed on average by 2.9% in the ions' part of ε33, 3.7% in e33 and 0.6% in C33.", "In 3 doped hafnias, the standard deviation between two or three quasi-random arrangements was 0 to 2% in the monoclinic phase's mean static permittivity, 1 to 5% in the polar one's, 18 to 39% in the tetragonal one's and 7 to 43% in e33.", "In 5 doped zirconias, the standard deviation between two or three quasi-random arrangements was 0 to 1% in the monoclinic phase's mean static permittivity, 1 to 10% in the polar one's, 2 to 7% in the tetragonal one's and 3 to 32% in e33."], "phases": {"polar orthorhombic (Pca2₁)": {"mean_static_permittivity": {"r²SCAN+rVV10": 19.5, "r²SCAN": 20.0, "PBEsol": 20.7, "LDA": 19.9}, "static_permittivity_normal_to_the_film": {"r²SCAN+rVV10": 21.0, "r²SCAN": 21.4, "PBEsol": 21.9, "LDA": 21.0}, "static_permittivity_11_22_33": {"r²SCAN+rVV10": [17.4, 20.1, 21.0], "r²SCAN": [17.8, 20.6, 21.4], "PBEsol": [18.5, 21.7, 21.9], "LDA": [17.7, 20.9, 21.0]}, "mean_optical_permittivity": {"r²SCAN+rVV10": 4.69, "r²SCAN": 4.66, "PBEsol": 5.08, "LDA": 5.11}, "e33_C_per_m2": {"r²SCAN+rVV10": -0.76, "r²SCAN": -0.58, "PBEsol": -0.68, "LDA": -0.86}, "e31_C_per_m2": {"r²SCAN+rVV10": -0.69, "r²SCAN": -0.81, "PBEsol": -0.66, "LDA": -0.51}, "e32_C_per_m2": {"r²SCAN+rVV10": -1.5, "r²SCAN": -1.44, "PBEsol": -1.43, "LDA": -1.46}, "e15_C_per_m2": {"r²SCAN+rVV10": -0.01, "r²SCAN": -0.04, "PBEsol": 0.0, "LDA": 0.05}, "e24_C_per_m2": {"r²SCAN+rVV10": 0.71, "r²SCAN": 0.71, "PBEsol": 0.76, "LDA": 0.8}, "d33f_pm_per_V": {"r²SCAN+rVV10": -1.78, "r²SCAN": -1.35, "PBEsol": -1.64, "LDA": -2.0}, "C11_C22_C33_GPa": {"r²SCAN+rVV10": [459, 407, 429], "r²SCAN": [447, 409, 430], "PBEsol": [437, 389, 412], "LDA": [466, 407, 431]}, "C23_C13_C12_GPa": {"r²SCAN+rVV10": [151, 147, 203], "r²SCAN": [151, 140, 195], "PBEsol": [148, 144, 195], "LDA": [157, 160, 214]}, "C44_C55_C66_GPa": {"r²SCAN+rVV10": [98, 101, 144], "r²SCAN": [96, 97, 141], "PBEsol": [90, 94, 136], "LDA": [94, 101, 144]}, "gap_eV": {"r²SCAN+rVV10": 4.08, "r²SCAN": 4.16, "PBEsol": 3.66, "LDA": 3.6, "HSE06": 5.24}, "lattice_constants_A": {"r²SCAN+rVV10": [5.131, 4.921, 5.132], "r²SCAN": [5.146, 4.933, 5.145], "PBEsol": [5.128, 4.921, 5.132], "LDA": [5.082, 4.881, 5.09]}, "what_explains_them_in_r²SCAN+rVV10": {"angles_deg": [89.9, 90.1, 90.0], "volume_per_cation_site_A3": 32.39, "density_g_per_cm3": 10.545, "by_element": {"Ca": {"coordination": 5.9, "bond_A": 2.271, "bader_charge_e": 1.57, "mean_born_charge_e": 2.57, "shift_against_O_pm_per_MV_per_cm": 0.8, "shift_against_O_pm_per_percent_of_strain": -1.56}, "Hf": {"coordination": 6.7, "bond_A": 2.112, "bader_charge_e": 2.72, "mean_born_charge_e": 5.18, "shift_against_O_pm_per_MV_per_cm": 0.66, "shift_against_O_pm_per_percent_of_strain": -0.71}, "O": {"coordination": 3.4, "bond_A": 2.113, "bader_charge_e": -1.36, "mean_born_charge_e": -2.59}}, "mean_stress_in_the_plane_GPa": -10.1, "anions'_mean_polar_shift_A": 0.29, "vacancies'_and_guest_anions'_sites": [{"what": "anion vacancy", "bonded_sites": ["Ca", "Hf", "Hf"], "nearest_dopant_A": 2.0}], "effective_polar_frequency_per_cm": 326, "ions'_part_of_the_permittivity_33": {"linear": 16.4, "between fields of ±1 MV/cm": 16.4}, "with_the_ions_clamped": {"e33_C_per_m2": 0.62, "C33_GPa": 463}, "ions'_part_of_e33_C_per_m2": {"linear": -1.38, "between strains of ±0.5%": -1.39}}}, "tetragonal (P4₂/nmc)": {"orientation": "It has its fourfold axis in the film's plane.", "mean_static_permittivity": {"r²SCAN+rVV10": 47.0, "r²SCAN": 58.5, "PBEsol": 50.9, "LDA": 40.6}, "static_permittivity_normal_to_the_film": {"r²SCAN+rVV10": 68.4, "r²SCAN": 88.8, "PBEsol": 74.7, "LDA": 56.0}, "static_permittivity's_principal_values": {"r²SCAN+rVV10": [18.4, 53.4, 69.3], "r²SCAN": [18.5, 67.8, 89.2], "PBEsol": [19.6, 57.5, 75.7], "LDA": [19.4, 45.6, 56.8]}, "mean_optical_permittivity": {"r²SCAN+rVV10": 4.74, "r²SCAN": 4.71, "PBEsol": 5.14, "LDA": 5.18}, "gap_eV": {"r²SCAN+rVV10": 4.63, "r²SCAN": 4.7, "PBEsol": 4.13, "LDA": 4.09, "HSE06": 5.8}, "lattice_constants_A": {"r²SCAN+rVV10": [5.131, 4.921, 5.101], "r²SCAN": [5.146, 4.933, 5.115], "PBEsol": [5.128, 4.921, 5.099], "LDA": [5.082, 4.881, 5.052]}, "share_of_Hf_and_Zr_with_eight_bonds_of_those_that_vacancies_allow": {"r²SCAN+rVV10": 1.0, "r²SCAN": 1.0, "PBEsol": 1.0, "LDA": 1.0}, "what_explains_them_in_r²SCAN+rVV10": {"angles_deg": [89.5, 90.1, 90.0], "volume_per_cation_site_A3": 32.19, "density_g_per_cm3": 10.608, "by_element": {"Ca": {"coordination": 6.7, "bond_A": 2.297, "bader_charge_e": 1.57, "mean_born_charge_e": 2.55, "shift_against_O_pm_per_MV_per_cm": 2.51}, "Hf": {"coordination": 6.8, "bond_A": 2.129, "bader_charge_e": 2.73, "mean_born_charge_e": 5.27, "shift_against_O_pm_per_MV_per_cm": 2.46}, "O": {"coordination": 3.4, "bond_A": 2.132, "bader_charge_e": -1.37, "mean_born_charge_e": -2.63}}, "mean_stress_in_the_plane_GPa": -8.9, "anions'_mean_tetragonal_shift_along_a_b_c_A": [0.23, 0.01, 0.02], "vacancies'_and_guest_anions'_sites": [{"what": "anion vacancy", "bonded_sites": ["Ca", "Hf", "Hf", "Hf"], "nearest_dopant_A": 2.0}], "effective_polar_frequency_per_cm": 194, "ions'_part_of_the_permittivity_33": {"linear": 63.5, "between fields of ±1 MV/cm": 63.8}}}, "monoclinic (P2₁/c)": {"orientation": "It has its long axis (when stress-free) along the film's normal and its twofold axis in the film's plane.", "mean_static_permittivity": {"r²SCAN+rVV10": 16.3, "r²SCAN": 16.7, "PBEsol": 17.2, "LDA": 16.5}, "static_permittivity_normal_to_the_film": {"r²SCAN+rVV10": 14.3, "r²SCAN": 14.6, "PBEsol": 14.9, "LDA": 14.2}, "static_permittivity's_principal_values": {"r²SCAN+rVV10": [13.9, 17.2, 17.9], "r²SCAN": [14.1, 17.7, 18.2], "PBEsol": [14.5, 18.1, 18.9], "LDA": [13.9, 17.3, 18.2]}, "mean_optical_permittivity": {"r²SCAN+rVV10": 4.56, "r²SCAN": 4.52, "PBEsol": 4.93, "LDA": 4.96}, "gap_eV": {"r²SCAN+rVV10": 4.26, "r²SCAN": 4.37, "PBEsol": 3.85, "LDA": 3.75, "HSE06": 5.43}, "lattice_constants_A": {"r²SCAN+rVV10": [5.131, 4.921, 5.345], "r²SCAN": [5.146, 4.933, 5.373], "PBEsol": [5.128, 4.921, 5.358], "LDA": [5.082, 4.881, 5.312]}, "what_explains_them_in_r²SCAN+rVV10": {"angles_deg": [98.0, 90.0, 90.0], "volume_per_cation_site_A3": 33.4, "density_g_per_cm3": 10.224, "by_element": {"Ca": {"coordination": 5.8, "bond_A": 2.245, "bader_charge_e": 1.56, "mean_born_charge_e": 2.58, "shift_against_O_pm_per_MV_per_cm": 0.43}, "Hf": {"coordination": 6.6, "bond_A": 2.105, "bader_charge_e": 2.71, "mean_born_charge_e": 5.12, "shift_against_O_pm_per_MV_per_cm": 0.39}, "O": {"coordination": 3.4, "bond_A": 2.107, "bader_charge_e": -1.36, "mean_born_charge_e": -2.56}}, "mean_stress_in_the_plane_GPa": -10.0, "vacancies'_and_guest_anions'_sites": [{"what": "anion vacancy", "bonded_sites": ["Ca", "Hf", "Hf"], "nearest_dopant_A": 2.0}], "effective_polar_frequency_per_cm": 362, "ions'_part_of_the_permittivity_33": {"linear": 9.9, "between fields of ±1 MV/cm": 9.9}}}}, "changes": {"from": "HfO2 with Ca on 3.12% of the cation sites and compensating vacancies on 1.56% of the O sites, as a (001) film at 0% biaxial strain", "the polar phase's static permittivity normal to the film": {"r²SCAN+rVV10": -0.7, "r²SCAN": -1.0, "PBEsol": -0.8, "LDA": -0.4, "methods_agree_on_the_sign": "yes"}, "the polar phase's e33, in C/m²": {"r²SCAN+rVV10": 0.54, "r²SCAN": 0.59, "PBEsol": 0.54, "LDA": 0.5, "methods_agree_on_the_sign": "yes"}, "the polar phase's d33 with its plane clamped, in pm/V": {"r²SCAN+rVV10": 1.48, "r²SCAN": 1.59, "PBEsol": 1.57, "LDA": 1.44, "methods_agree_on_the_sign": "yes"}, "the tetragonal phase's static permittivity normal to the film, with its fourfold axis in the film's plane": {"r²SCAN+rVV10": -165.0, "PBEsol": -121.9, "LDA": -44.8, "methods_agree_on_the_sign": "no", "note": "In at least one method the other case's tetragonal cell is far from its pure phase."}, "the monoclinic phase's static permittivity normal to the film, with its long axis (when stress-free) along the film's normal and its twofold axis in the film's plane": {"r²SCAN+rVV10": -0.3, "r²SCAN": -0.4, "PBEsol": -0.4, "LDA": -0.3, "methods_agree_on_the_sign": "yes"}}, "r²SCAN+rVV10_structure_of_the_polar_phase": {"cell_A": [[10.261, 0.0, 0.0], [0.0, 9.841, 0.0], [-0.02, 0.017, 10.263]], "fractional_positions": {"Ca": "0.9892 0.9956 0.9938", "Hf": "0.9813 0.9894 0.5030; 0.0147 0.7599 0.7527; 0.0150 0.7605 0.2504; 0.9838 0.4854 0.9983; 0.9813 0.4936 0.5030; 0.0159 0.2594 0.7457; 0.0099 0.2662 0.2672; 0.7670 0.9877 0.7492; 0.7689 0.9893 0.2487; 0.7368 0.7622 0.0014; 0.7323 0.7603 0.5003; 0.7662 0.4892 0.7513; 0.7657 0.4926 0.2483; 0.7322 0.2562 0.0015; 0.7298 0.2576 0.5001; 0.4812 0.9880 0.0009; 0.4813 0.9885 0.5006; 0.5175 0.7592 0.7507; 0.5166 0.7609 0.2509; 0.4886 0.4943 0.9987; 0.4824 0.4906 0.4981; 0.5186 0.2580 0.7484; 0.5164 0.2583 0.2501; 0.2642 0.9854 0.7532; 0.2633 0.9875 0.2531; 0.2310 0.7589 0.0012; 0.2311 0.7593 0.5008; 0.2667 0.4930 0.7466; 0.2655 0.4908 0.2451; 0.2510 0.2635 0.9888; 0.2348 0.2585 0.4980", "O": "0.8667 0.8484 0.8714; 0.8785 0.8495 0.6244; 0.8697 0.8530 0.3777; 0.8731 0.8422 0.1311; 0.9359 0.5825 0.8183; 0.8131 0.5875 0.5691; 0.9336 0.5865 0.3195; 0.8137 0.5821 0.0626; 0.8710 0.3454 0.8764; 0.8784 0.3522 0.6251; 0.8662 0.3545 0.3788; 0.8856 0.3509 0.1283; 0.9334 0.0861 0.7908; 0.8091 0.0833 0.5592; 0.9377 0.0866 0.3165; 0.8176 0.0972 0.0789; 0.6175 0.8974 0.8771; 0.6282 0.8967 0.6251; 0.6182 0.8972 0.3756; 0.6284 0.9004 0.1253; 0.6843 0.6609 0.8166; 0.5627 0.6625 0.5656; 0.6840 0.6619 0.3177; 0.5656 0.6638 0.0696; 0.6202 0.3968 0.8738; 0.6295 0.3971 0.6245; 0.6178 0.3975 0.3740; 0.6329 0.3953 0.1245; 0.6826 0.1590 0.8200; 0.5623 0.1609 0.5690; 0.6835 0.1621 0.3180; 0.5585 0.1622 0.0664; 0.3709 0.8502 0.8766; 0.3782 0.8519 0.6270; 0.3688 0.8506 0.3767; 0.3804 0.8528 0.1257; 0.4355 0.5881 0.8167; 0.3143 0.5872 0.5665; 0.4326 0.5861 0.3134; 0.3133 0.5821 0.0639; 0.3743 0.3559 0.8693; 0.3810 0.3512 0.6220; 0.3667 0.3530 0.3707; 0.3861 0.3546 0.1213; 0.4274 0.0921 0.8234; 0.3124 0.0871 0.5702; 0.4324 0.0877 0.3191; 0.2983 0.0861 0.0689; 0.1261 0.8868 0.8709; 0.1280 0.8979 0.6255; 0.1182 0.8967 0.3781; 0.1339 0.8878 0.1313; 0.1828 0.6565 0.8199; 0.0645 0.6620 0.5704; 0.1851 0.6595 0.3206; 0.0693 0.6481 0.0768; 0.1236 0.3948 0.8747; 0.1314 0.3962 0.6237; 0.1182 0.4012 0.3753; 0.1289 0.3584 0.1203; 0.1746 0.1535 0.8323; 0.0630 0.1665 0.5603; 0.1811 0.1617 0.3149"}}, "run_times": ["one phase's search with PET-MAD, and its r²SCAN+rVV10 relaxations in our DFT code, 6 runs (95 atoms): 601 to 2,834 s each on 4 vCPUs (AMD EPYC).", "one phase's r²SCAN+rVV10 relaxations in our DFT code as a clamped film, with starts and steps from PET-MAD, 3 runs (95 atoms): 167 to 254 s each on 8 vCPUs (AMD EPYC).", "r²SCAN+rVV10 relaxations and responses to fields and strains, for 3 phases, in our DFT code (95 atoms): 2,947 s on 16 vCPUs (AMD EPYC).", "the phases relaxed again in r²SCAN, in our DFT code, with steps from PET-MAD (95 atoms): 175 s on 8 vCPUs (AMD EPYC).", "r²SCAN relaxations and responses to fields and strains, for 3 phases, in our DFT code (95 atoms): 1,414 s on 16 vCPUs (AMD EPYC).", "the phases relaxed again in PBEsol, in our DFT code, with steps from PET-MAD (95 atoms): 118 s on 8 vCPUs (AMD EPYC).", "PBEsol relaxations and responses to fields and strains, for 3 phases, in our DFT code (95 atoms): 1,542 s on 16 vCPUs (AMD EPYC).", "the phases relaxed again in LDA, in our DFT code, with steps from PET-MAD (95 atoms): 179 s on 8 vCPUs (AMD EPYC).", "LDA relaxations and responses to fields and strains, for 3 phases, in our DFT code (95 atoms): 1,563 s on 16 vCPUs (AMD EPYC).", "HSE06 single points in our DFT code, with a search for lower electronic states (95 atoms): 28 s on one H200."]}